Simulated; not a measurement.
{"formula": "ScNiSn", "space_group": "P-62m", "property": "dilute substitutional solute", "of": {"solute": "Al"}, "method": {"name": "r²SCAN supercell, relaxed in a fixed cell and corrected for its strain", "program": "dft", "known_error": "In pure non-magnetic metals, plain r²SCAN missed 22 measured heats of solution by 0.13 eV on average and up to 0.5, 32 changes of volume by 0.6 Å³ and up to 3.8, with transition metals' the worst, and 18 bindings with a vacancy by 0.07 eV and up to 0.2, and all three heats at saturation were 0.3 to 0.7 eV too high; no compound was checked."}, "notes": ["One atom of Al took the place of one of Sn or Sc or Ni in a supercell of 54 atoms that repeats every 10.1 Å, and the atoms were relaxed in the fixed cell. Each of four unlike sites was calculated.", "An element's sites are numbered in the order in which the structure lists them.", "The values leave out spin–orbit coupling."], "values": {"replaces": "Sn", "heat_of_solution_from_its_element_eV": -0.53, "chemical_potential_of_the_replaced_atom_for_that_heat_from_its_element_eV": -0.47, "heat_of_solution_at_saturation_eV": 0.3, "change_of_volume_Å3_per_solute_atom": -5.6}, "structure": {"cell": {"a": 7.188, "c": 3.529}, "sites": [["Sc", "3f", 0.396, 0, 0], ["Ni", "1a", 0, 0, 0], ["Ni", "2d", "1/3", "2/3", 0.5], ["Sn", "3g", 0.7297, 0, 0.5]], "relaxed_in": "r²SCAN", "starting_structure": "a calculated one from the Materials Project"}, "ground_state": {"method": "r²SCAN", "program": "dft", "energy_above_hull_meV_per_atom": 0, "magnetic_order": "none"}, "notes_on_the_results": {"notes": ["Its heat of solution on Sn is −0.53 eV, counted from fcc Al (space group Fm-3m), so dissolving it gives off heat. That is for the growth of the host that favours the solute most, with a chemical potential, counted from the element at 0 K, of −0.47 eV for Sn, in equilibrium with solid Sc₃Ni₄Sn₃ from our own calculations and solid Sc₆Sn₅ from the Materials Project. The heat would be 0.16 eV on Sc, 0.23 eV on Ni2 and 1.18 eV on Ni1, in the growth that favours each. So those differences needn't be site preferences. The Al prefers the site of Sn to that of Ni2 by 0.78 eV where the host is grown poorest in Sn, the site of Sn to that of Sc by 0.22 eV where it is poorest in Sc, and the site of Sn to that of Sc by 0.25 eV where it is poorest in Ni. At saturation the heat on Sn is 0.30 eV, with chemical potentials, counted from the elements at 0 K, of −0.83 eV for Al and −0.47 eV for Sn, in equilibrium with solid Sc₃Ni₄Sn₃ from our own calculations, solid NiAl from the Materials Project and solid Sc₆Sn₅ from the Materials Project. That heat depends on how stable solid Sc₃Ni₄Sn₃ really is, for which only a predicted structure was used. The higher the heat at saturation, the less dissolves.", "With the Al on Sn, relaxing moves the nearest atoms: 4 Ni by 0.06 Å inwards on average; 6 Sc by 0.05 Å inwards on average. The Al ends 0.06 Å off the site, and as nearest neighbours has 4 Ni at 2.54 to 2.61 Å and 6 Sc at 2.94 to 3.03 Å. By the cell's stress and the host's bulk modulus, each atom of Al would shrink the crystal by 5.6 Å³, or 32% of a mean atom's volume. This state has no moments, and no run started with one on the solute.", "On Sc the Al would change the volume by −4.0 Å³, and has 5 Ni at 2.60 to 2.80 Å and 6 Sn at 2.97 to 3.06 Å. On Ni2 it would change the volume by +9.2 Å³, and has 1 Ni at 2.70 Å, 3 Sn at 2.77 Å and 6 Sc at 2.86 to 3.08 Å. On Ni1 it would change the volume by +12.5 Å³, and has 6 Sn at 2.76 Å and 3 Sc at 2.87 Å.", "No site between the atoms was calculated. Each cell was relaxed again after the Al had been pushed 0.3 Å off its place, so that no symmetry could hold it. That lowered the cell's energy by 0.17 eV for the lone Al on Ni1, and the results above are for that form. A lower form may still have been missed. Zero-point motion and the entropy of vibrations are left out."]}, "run_times": {"this_property": ["Choice of a supercell: 2 s on 16 vCPUs (Intel Xeon).", "r²SCAN single point, 15 runs: from 38 s (9 atoms, 1,050 k-points) to 5.7 min (54 atoms, 175 k-points) on 16 vCPUs (AMD EPYC), summing to 33 min.", "r²SCAN relaxation in a fixed cell, 13 runs (54 atoms, 3×3×3 k-mesh): from 50 s (5 steps) to 3.2 min (7 steps) on 16 vCPUs, summing to 20 min.", "Together these used 14 vCPU-hours.", "Its runs, timed or not, include those on the perfect crystal, but not any shared ones behind its elements' energies and its competing phases."]}}